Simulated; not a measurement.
{"formula": "La2ICl5", "space_group": "Pm", "property": "relaxed structure and formation energy", "method": {"name": "r²SCAN+rVV10", "program": "dft"}, "notes": ["A learned potential took the relaxation's first steps, and DFT finished it. No distortion of lower symmetry was looked for, except any that an order of spins or orbitals brings, so the crystal may be unstable against one.", "The values with spin–orbit coupling rest on a further run, with no atom moved. All the others leave it out.", "The hull is built from a list of measured and predicted phases of these elements, in the same method. Most of those were relaxed by a learned potential and then loosely by DFT, which in a few left the potential's cell as it was.", "A label such as La1 counts that element's sites, in the structure's order.", "The formation energy is relative to double hcp La, solid I₂ and Cl₂ molecules.", "Our list of phases has no other structure of this formula, so none was compared.", "The gap of a halide in r²SCAN+rVV10 is typically 25 to 35% too narrow, by our tests.", "With spin–orbit coupling a gap in r²SCAN+rVV10 is usually too narrow, so it needn't be nearer the real one than the gap without."], "structure": {"cell": {"a": 7.354, "b": 4.413, "c": 7.723, "beta": 116.12}, "sites": [["La", "1a", 0, 0, 0], ["La", "1b", 0.3407, 0.5, 0.6647], ["I", "1a", 0.4329, 0, 0.3982], ["Cl", "1a", 0.0663, 0, 0.6325], ["Cl", "1a", 0.5746, 0, 0.9329], ["Cl", "1b", 0.267, 0.5, 0.0019], ["Cl", "1b", 0.7766, 0.5, 0.7496], ["Cl", "1b", 0.9806, 0.5, 0.2518]], "relaxed_in": "r²SCAN+rVV10", "before_relaxation": {"source": "a calculated one, made by putting other elements into a structure from the Materials Project or the Crystallography Open Database and relaxing it with the learned potential PET-OMat", "space_group": "Pm", "cell": {"a": 7.579, "b": 4.387, "c": 7.905, "beta": 116.48}, "sites": [["La", "1a", 0, 0, 0], ["La", "1b", 0.3473, 0.5, 0.6742], ["I", "1a", 0.4229, 0, 0.4028], ["Cl", "1a", 0.0783, 0, 0.6373], ["Cl", "1a", 0.5787, 0, 0.9324], ["Cl", "1b", 0.264, 0.5, 0.0016], ["Cl", "1b", 0.7774, 0.5, 0.751], ["Cl", "1b", 0.9829, 0.5, 0.2434]]}}, "values": {"formation_energy_eV_per_atom": -2.671, "energy_above_hull_meV_per_atom": 21, "cohesive_energy_eV_per_atom": 4.73, "band_gap_eV": 3.65, "gap_is_direct": true, "least_direct_gap_eV": 3.65, "density_g_per_cm3": 4.29, "volume_Å3_per_atom": 28.13, "magnetic_order": "none", "formation_energy_with_spin_orbit_eV_per_atom": -2.668, "band_gap_with_spin_orbit_eV": 3.41, "least_direct_gap_with_spin_orbit_eV": 3.41, "dimensions_of_bonding": 3, "is_polar": true, "nearest_neighbours_Å": {"La–Cl": 2.88, "La–I": 3.29}, "neighbours": {"La1": "8 Cl at 2.92 to 3.08 Å and 1 I at 3.31 Å", "La2": "7 Cl at 2.88 to 3.12 Å and 2 I at 3.29 Å", "I": "3 La (2 at 3.29 and 1 at 3.31 Å)", "Cl1 and Cl2": "3 La at 2.93 to 3.08 Å", "Cl3 and Cl4": "3 La at 2.88 to 2.98 Å", "Cl5": "3 La (2 at 2.99 and 1 at 3.12 Å)"}, "lowest_mixture_of_other_formulas": [{"formula": "LaCl3", "space_group": "P6_3/m", "share_of_atoms": 0.5, "formation_energy_eV_per_atom": -2.871, "structure_is_from": "the Materials Project"}, {"formula": "LaICl2", "space_group": "P2_1/m", "share_of_atoms": 0.5, "formation_energy_eV_per_atom": -2.512, "structure_is_from": "OQMD"}], "energy_above_that_mixture_meV_per_atom": 21}, "notes_on_the_results": {"notes": ["Through its 1 I and 8 Cl, La1 shares faces with 2 La, and edges with 6 La. Through its 2 I and 7 Cl, La2 shares faces with 2 La, and edges with 6 La.", "The relaxed crystal is itself among the listed phases, one from OQMD.", "No moments survive from a start with parallel spins.", "The band gap is direct, at Γ."], "on_the_method": {"known_error": "On compounds with a large volume per atom in our tests, it missed measured formation enthalpies by 0.06 eV per atom and volumes by 1.7% on average. Its competing phases and elements may have used any of our builds. Put on one zero, their energies agreed within 0.13 meV per atom in nine of ten, but about one magnetic run in fifty ended in another state."}}, "run_times": {"relaxation_and_ground_state": ["The learned potential PET-MAD, first guess at the structure, which DFT may not use (8 atoms): 17 s on 4 vCPUs (AMD EPYC).", "r²SCAN+rVV10 single point, 3 runs (8 atoms): from 10 s (32 k-points) to 51 s (45 k-points, spin-polarised) on 4 vCPUs (Intel Xeon), summing to 90 s.", "r²SCAN+rVV10 relaxation (8 atoms, 45 k-points, 5 steps): 21 s on 4 vCPUs (Intel Xeon).", "r²SCAN+rVV10 single point with band energies (8 atoms, 45 k-points, bands at 102 k-points): 14 s on 16 vCPUs (AMD EPYC).", "r²SCAN+rVV10 single point with band energies (8 atoms, 45 k-points, bands at 24 k-points): 10 s on 4 vCPUs (Intel Xeon).", "r²SCAN+rVV10+SOC single point with band energies, 2 runs (8 atoms, 32 k-points): 7 s (bands at 12 k-points) and 18 s (with a search for the band edges over many further k-points) on 16 vCPUs (AMD EPYC).", "Together these used 20 vCPU-minutes."]}}